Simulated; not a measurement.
{"formula": "Rb2MoS3", "space_group": "P-1", "property": "Bader charges", "method": {"name": "r²SCAN+rVV10, with Bader's analysis of the density", "program": "our DFT code", "known_error": "In our tests on over 100 crystals, our DFT code's and VASP's mean charges of an element differed by 0.01 e in the median, and by about 0.3 e at most, in perchlorates, where our DFT code's match a calculation with all the electrons."}, "notes": ["Sites are numbered by element in the order of the structure's list, and are given only where an element's atoms differ by 0.05 e or more.", "A Bader charge is not an oxidation state: in a salt it's usually smaller, and in an alloy it also counts how the atoms share the space.", "Our own script averages the atoms' charges, and gives any maximum of the density on a bond between two like atoms of a non-metal or metalloid to those atoms.", "The remaining notes are on the crystal's structure and ground state.", "Without a U, the gap in r²SCAN+rVV10 of a compound with moments on an open d shell can be several times too narrow.", "r²SCAN+rVV10 can choose the wrong magnetic order, or give one to a crystal that really has none."], "structure": {"cell": {"a": 6.917, "b": 7.43, "c": 8.579, "alpha": 73.12, "beta": 68.44, "gamma": 64.61}, "sites": [["Rb", "2i", 0.0847, 0.1964, 0.1395], ["Rb", "2i", 0.3295, 0.5731, 0.3088], ["Mo", "2i", 0.3801, 0.0508, 0.6666], ["S", "2i", 0.1744, 0.3666, 0.7237], ["S", "2i", 0.2657, 0.959, 0.4907], ["S", "2i", 0.3873, 0.8253, 0.9054]], "relaxed_in": "r²SCAN+rVV10", "starting_structure": "a calculated one from the Open Quantum Materials Database"}, "values": {"mean_charges_e": {"Rb": 0.83, "Mo": 1.34, "S": -1.0}, "charges_of_unlike_sites_e": {"S1": -1.05, "S2": -0.92, "S3": -1.02}, "mean_basin_volumes_Å3": {"Rb": 28.8, "Mo": 16.4, "S": 36.2}}, "ground_state": {"method": "r²SCAN+rVV10", "program": "our DFT code", "energy_above_hull_meV_per_atom": 26, "magnetic_order": "antiferromagnetic"}, "run_times": {"this_property": ["Our DFT code, r²SCAN+rVV10 single point with Bader charges (12 atoms, 120 k-points, spin-polarised): 3.2 min on 16 vCPUs (Intel Xeon)."]}}